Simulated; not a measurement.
{"formula": "Tl2PbCeI8", "space_group": "P2/m", "property": "electric field gradients and quadrupole couplings", "method": {"name": "r²SCAN+rVV10", "program": "dft", "known_error": "In our tests on 74 crystals, 83 quadrupole couplings of various elements lay typically 10% from the measured ones, and within 25% four times in five, though small ones can be far off."}, "notes": ["The gradients are for atoms at rest. Vzz is the tensor's principal value of largest size. A coupling is the size of eQVzz/h, for the isotope's tabulated quadrupole moment Q (Stone, IAEA, INDC(NDS)-0833, 2021). A site's number counts its element's sites in the structure's order.", "Spin–orbit coupling is left out, which can move the gradients at and beside Tl, Pb, Ce and I. In our tests it moved some heavy elements' by next to nothing, and Bi's in Bi₂Se₃ by over half.", "We haven't compared a gradient at Tl and Pb with measurement, so the known error doesn't cover it.", "The remaining notes are on the crystal's structure and ground state.", "r²SCAN leaves the 4f electron of trivalent Ce at the Fermi level, which can make an insulator a metal. A partly filled 4f shell has several states in r²SCAN, and a calculation can end in one that is up to 0.1 eV per atom above the lowest.", "Without spin–orbit coupling, the gap in r²SCAN+rVV10 of a compound of Pb, Bi or Po can be far wider than the real one, as it is in PbTe and Bi₂Te₃."], "caution": "The crystal's structure or ground state is in some doubt; see the notes after the results.", "values": {"sites": {"Tl": {"Vzz_1e21_V_per_m2": 9.91, "asymmetry": 0.24}, "Pb": {"Vzz_1e21_V_per_m2": -17.4, "asymmetry": 0.2}, "Ce": {"Vzz_1e21_V_per_m2": null}, "I1": {"Vzz_1e21_V_per_m2": 27.7, "asymmetry": 0.54, "Vzz_axis": "towards a neighbouring Pb", "isotope": "127I", "quadrupole_coupling_size_MHz": 461, "highest_NQR_line_MHz": 132}, "I2": {"Vzz_1e21_V_per_m2": 15.5, "asymmetry": 0.37, "Vzz_axis": "towards a neighbouring Ce", "isotope": "127I", "quadrupole_coupling_size_MHz": 258, "highest_NQR_line_MHz": 75.5}, "I3": {"Vzz_1e21_V_per_m2": -20.9, "asymmetry": 0.35, "Vzz_axis": "at 83° to its shortest bond (to Ce)", "isotope": "127I", "quadrupole_coupling_size_MHz": 348, "highest_NQR_line_MHz": 102}}}, "structure": {"cell": {"a": 7.244, "b": 9.237, "c": 8.1, "beta": 90.11}, "sites": [["Tl", "2i", 0, 0.248, 0], ["Pb", "1g", 0.5, 0, 0.5], ["Ce", "1h", 0.5, 0.5, 0.5], ["I", "2m", 0.2657, 0, 0.169], ["I", "2n", 0.2942, 0.5, 0.1814], ["I", "4o", 0.2459, 0.2636, 0.6338]], "relaxed_in": "r²SCAN+rVV10", "starting_structure": "a calculated one from the Alexandria database"}, "ground_state": {"method": "r²SCAN+rVV10", "program": "dft", "energy_above_hull_meV_per_atom": 90, "magnetic_order": "none"}, "notes_on_the_results": {"notes": ["In 10²¹ V/m², Vzz comes out as −5.78 (asymmetry 0.54) at Ce. That isn't given as a value, since the f shell may be partly filled, and this calculation can't be relied on for which of its orbitals are filled.", "By Löwdin's projections, I1's p orbital along the axis of Vzz holds 1.62 electrons, and the two across it 1.85 each on average; I2's p orbital along the axis of Vzz holds 1.62 electrons, and the two across it 1.79 each on average; I3's p orbital along the axis of Vzz holds 1.85 electrons, and the two across it 1.67 each on average. These counts move charge from anions to cations, so they compare only between sites with like neighbours, and to about 0.03 electron. In our tests such counts followed large changes of a gradient, but not always those of about 10%.", "The remaining notes are on the crystal's structure and ground state.", "Its Ce comes out tetravalent, with no moment, which is doubtful in a compound without N, O, F or Cl: in our tests Ce was trivalent in all 30 such compounds that had a gap and a measured structure, though most of their formulas ask for that. So the real crystal, if it exists, may have moments on Ce, and then a narrower gap or none, whatever the method's usual error."]}, "run_times": {"this_property": ["r²SCAN+rVV10 single point with electric field gradients (12 atoms, 72 k-points): 48 s on 16 vCPUs (Intel Xeon).", "r²SCAN+rVV10 single point (12 atoms, 72 k-points): 44 s on 16 vCPUs (Intel Xeon).", "Together these used 25 vCPU-minutes."]}}